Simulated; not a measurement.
{"formula": "BiNiIn2S6", "space_group": "P2_1/m", "property": "magnetic ordering temperature, exchange couplings and magnons", "method": {"name": "r²SCAN linear response, with a classical Monte Carlo", "program": "The DFT code and UppASD 6.0.2"}, "notes": ["The spins are turned slightly, with all the electrons free to relax, and the energy is mapped on E = −Σ J e·e over pairs of unit vectors, so a positive J favours parallel spins.", "The Curie–Weiss temperature is much rougher than an ordering temperature, and can have the wrong sign where couplings compete.", "A coupling's neighbours are the number of such pairs that an atom of its first site has, on average.", "With the same couplings, quantum spins S would have mean-field and Curie–Weiss temperatures (S + 1)/S times as large as these classical ones.", "The values leave out spin–orbit coupling.", "The remaining notes are on the crystal's structure and ground state.", "r²SCAN's large moments can open a gap in a chalcogenide or pnictide of Fe, Co or Ni that is really a metal, as FeSe is, though a real gap may also be over twice as wide.", "r²SCAN+rVV10 can choose the wrong magnetic order, or give one to a crystal that really has none."], "caution": "Some of these results are doubtful; see the notes after them.", "structure": {"cell": {"a": 11.292, "b": 3.79, "c": 12.317, "beta": 115.08}, "sites": [["Bi", "2e", 0.1008, 0.25, 0.3925], ["Ni", "2e", 0.5872, 0.25, 0.893], ["In", "2e", 0.224, 0.25, 0.7743], ["In", "2e", 0.4626, 0.25, 0.3616], ["S", "2e", 0.3221, 0.25, 0.1301], ["S", "2e", 0.4296, 0.25, 0.7134], ["S", "2e", 0.654, 0.25, 0.5756], ["S", "2e", 0.6567, 0.25, 0.0849], ["S", "2e", 0.8676, 0.25, 0.3964], ["S", "2e", 0.9951, 0.25, 0.7742]], "relaxed_in": "r²SCAN+rVV10", "starting_structure": "a calculated one from the Open Quantum Materials Database"}, "values": {"neel_temperature_K": null, "mean_field_temperature_K": 284, "curie_weiss_temperature_K": -249, "model_keeps_the_order": true, "magnon_bandwidth_meV": 340, "mean_spins_with_what_they_induce_μB": {"Ni": 0.46}, "chief_couplings": [{"pair": "Ni–Ni", "distance_Å": 3.79, "neighbours": 2, "spins": "opposed", "J_meV": -33.6}, {"pair": "Ni–Ni", "distance_Å": 4.34, "neighbours": 1, "spins": "opposed", "J_meV": -0.49}, {"pair": "Ni–Ni", "distance_Å": 4.34, "neighbours": 1, "spins": "parallel", "J_meV": -0.23}, {"pair": "Ni–Ni", "distance_Å": 7.58, "neighbours": 2, "spins": "parallel", "J_meV": 2.7}, {"pair": "Ni–Ni", "distance_Å": 9.22, "neighbours": 2, "spins": "half opposed", "J_meV": -0.03}]}, "ground_state": {"method": "r²SCAN+rVV10", "program": "dft", "energy_above_hull_meV_per_atom": 127, "magnetic_order": "antiferromagnetic"}, "notes_on_the_results": {"notes": ["The state that began with all its spins parallel has lost its moments, and lies 27 meV per spin above this order in r²SCAN+rVV10, which is far less than parallel spins do in the model. So its spins don't follow the model, and none of these values can be relied on.", "In this calculation it is an insulator, with a gap of 0.37 eV. That is judged on a k-mesh, between whose points so narrow a gap may close.", "All of one atom's couplings add up to: Ni +73.5 meV. In such a sum each counts as positive where it favours this order. The model fades them out between 7 and 14 Å, and each sum is of the faded ones, though the chief couplings are given whole. In the model, parallel spins lie 69 meV per spin above this order, with the structure held.", "This order isn't quite stable in the model, but cooling it in UppASD finds nothing that is lower by a thousandth of its energy.", "In a classical Monte Carlo (UppASD) it orders at 6.9 K, against 284 K in mean field. Its couplings of over a twentieth of the strongest join the spins only into chains. The Monte Carlo's figure then rests on what little holds the order together, and on the shape of the sample that was simulated, so it isn't given as a value. Whether and where the real crystal orders would also depend on quantum fluctuations and on the anisotropy, which is left out.", "The magnons are from linear spin-wave theory without anisotropy, and the long waves depend too much on distant couplings to be settled.", "The response is on a k-mesh of 45 points, with a smearing of 0.05 eV.", "For Cr, Mn, Fe and Ni, r²SCAN's couplings are usually too strong (judging by Alaei et al., arXiv:2504.15764). Classical spins order too low, which partly hides that in the temperature.", "The remaining notes are on the crystal's structure and ground state.", "The ground state's band edges weren't searched for again with spin–orbit coupling, so its gap with that may be too wide."]}, "run_times": {"this_property": ["r²SCAN single point (40 atoms, 24 k-points, spin-polarised, light settings): 26 s on 16 vCPUs (AMD EPYC).", "r²SCAN single point with exchange couplings (40 atoms, 45 k-points, spin-polarised): 17 min on 16 vCPUs (Intel Xeon).", "UppASD, classical Heisenberg Monte Carlo temperature scan with the model's ground state and spin waves (4 spins and 108 couplings per cell, supercells of some thousands of spins): 2.2 min on 2 vCPUs (AMD EPYC).", "Together these used 4.7 vCPU-hours."]}}